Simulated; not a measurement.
{"material": "amorphous Sc₀.₉Si₀.₁O₁.₅₅ on SiGe₃", "family": "amorphous insulators on silicon, germanium and other cubic channels", "design": {"channel": "SiGe3", "host": "Sc", "guest": "Si", "share": 0.1, "nitrogen": 0}, "what": "one periodic stack of amorphous Sc₀.₉Si₀.₁O₁.₅₅ and SiGe₃(001), with two interfaces", "formula": "Sc46Ge64O95Si29", "method": "A stack is periodic, with two abrupt interfaces on SiGe₃(001), and has no native oxide, interlayer, hydrogen or fixed charge. The insulator has just enough extra anions to take the electrons of the faces' cut bonds. The channel is an unstrained, ordered cell of eight atoms, and not a random alloy. The insulator was melted and quenched between the faces by the learned potential PET-MAD, with every mass set to 25 u, under restraints that keep the channel whole, its back bonds free of anions, the anions apart and the film unpolarised. Then r²SCAN relaxed it for up to about eight steps at one k-point, with the channel's inner planes held, and lined up the two sides by the potentials at their atoms. The insulator's edges are medians over 6 cells of the glass alone, which PET-MAD quenched and r²SCAN relaxed. They are from PBE0 with 1/ε∞ of exact exchange, in one snapshot of PET-MAD's zero-point and 300 K vibrations. The channel's edges are HSE06's at r²SCAN's lattice, with the valence edge raised as spin–orbit coupling raises r²SCAN's. The code is our DFT code, but for the channel's lattice and spin–orbit shift and the glass's ε∞, which are VASP's.", "check_against_measurements": {"summary": "This method failed its check, against internal photoemission from one group on 12 channels and photoemission from seven groups on silicon. Between channels, a change in the insulator's conduction edge over the channel's valence edge was 0.68 eV off (root mean square), where 0.5 was allowed and predicting no change gives 0.70. A change of insulator was 0.69 eV off for electrons, against 0.64, and 0.87 for holes, against 0.92. Without silica, both were about twice as far off as predicting no change. Against internal photoemission, the conduction edges of insulators other than silica lay 0.5 eV too low on silicon, on average, and 0.5 eV too high on germanium. Barriers for holes were 0.7 eV too high on average, and Al₂O₃'s and HfO₂'s on silicon 0.9 to 2.3 eV too high. Nine of the alloy channels weren't compared, SiGe among them. The channel's gap, which the barrier for electrons subtracts, is unchecked, as are the density, the permittivity and the bonds.", "properties": {}}, "caveats": ["The potential feels no long-range field, and it sets where the ions near the interface end up, and so the interface's dipole. Melting eight pairs again in r²SCAN moved their mean barriers by up to 0.7 eV, and the standard errors leave that out.", "A stack has a gap if r²SCAN gives it over 0.3 eV at its one k-point. The others are averaged in, and the mean is unsound if they are the majority.", "By our own rule, a cell is partly crystallised if its cations' strongest Bragg peak is over half a perfect crystal's. Glassy ones have 0.15 to 0.4 of it, and some lie between.", "The hybrid's gaps of these glasses can miss those of real films by about 2 eV either way. Silica's is 9.9 eV against a measured 8.9 (Afanas'ev and Stesmans, 2000)."], "this_stack": {"electron_barrier_ev": 2.413, "hole_barrier_ev": 2.934, "r2scan_gap_at_one_k_point_ev": 1.089}, "mean_of_all_stacks": {"electron_barrier_ev": 2.644, "hole_barrier_ev": 2.704, "percent_with_a_gap": 80.0}, "partly_crystallised": false, "strongest_bragg_peak_of_the_cations": 0.217, "mean_atom_of_the_channel_faces": {"bonds_to_insulator_anions": 2.0, "bonds_to_insulator_cations": 0.0, "bonds_along_the_face": 0.0, "share_with_under_four_bonds": 0.125}, "largest_force_left_ev_angstrom": 0.095, "quench_ps": 14.1, "structure_from_learned_potential": {"lattice_angstrom": [[11.229, 0.0, 0.0], [0.0, 11.229, 0.0], [0.0, 0.0, 32.329]], "sites_fractional": [["Ge", 0.9927, 0.9896, 0.4303], ["Ge", 0.2917, 0.2571, 0.4358], ["Ge", 0.0307, 0.5131, 0.4349], ["Ge", 0.2362, 0.7363, 0.4232], ["Ge", 0.5323, 0.0223, 0.4293], ["Ge", 0.7317, 0.2501, 0.437], ["Ge", 0.4904, 0.4894, 0.4354], ["Ge", 0.7692, 0.7742, 0.4284], ["Ge", 0.3813, 0.1218, 0.3868], ["Ge", 0.3797, 0.6169, 0.3875], ["Ge", 0.8719, 0.1337, 0.3927], ["Ge", 0.8803, 0.619, 0.3916], ["Si", 0.1398, 0.3706, 0.3937], ["Si", 0.1249, 0.8804, 0.3853], ["Si", 0.6294, 0.3842, 0.3906], ["Si", 0.6342, 0.8816, 0.3858], ["Si", 0.2519, 0.0007, 0.3461], ["Si", 0.2497, 0.4954, 0.3474], ["Si", 0.7557, 0.0073, 0.3466], ["Si", 0.7523, 0.5013, 0.3482], ["Ge", 0.0045, 0.255, 0.3502], ["Ge", 0.9993, 0.7498, 0.3467], ["Ge", 0.507, 0.2564, 0.3471], ["Ge", 0.5024, 0.7532, 0.3475], ["Ge", 0.1264, 0.1236, 0.3039], ["Ge", 0.3736, 0.3764, 0.3039], ["Ge", 0.1264, 0.6236, 0.3039], ["Ge", 0.3736, 0.8764, 0.3039], ["Ge", 0.6264, 0.1236, 0.3039], ["Ge", 0.8736, 0.3764, 0.3039], ["Ge", 0.6264, 0.6236, 0.3039], ["Ge", 0.8736, 0.8764, 0.3039], ["Ge", 0.0014, 0.9986, 0.2595], ["Ge", 0.2486, 0.2514, 0.2595], ["Ge", 0.0014, 0.4986, 0.2595], ["Ge", 0.2486, 0.7514, 0.2595], ["Ge", 0.5014, 0.9986, 0.2595], ["Ge", 0.7486, 0.2514, 0.2595], ["Ge", 0.5014, 0.4986, 0.2595], ["Ge", 0.7486, 0.7514, 0.2595], ["Ge", 0.3736, 0.1236, 0.2161], ["Ge", 0.3736, 0.6236, 0.2161], ["Ge", 0.8736, 0.1236, 0.2161], ["Ge", 0.8736, 0.6236, 0.2161], ["Si", 0.1264, 0.3764, 0.2161], ["Si", 0.1264, 0.8764, 0.2161], ["Si", 0.6264, 0.3764, 0.2161], ["Si", 0.6264, 0.8764, 0.2161], ["Si", 0.2486, 0.9986, 0.1737], ["Si", 0.2486, 0.4986, 0.1737], ["Si", 0.7486, 0.9986, 0.1737], ["Si", 0.7486, 0.4986, 0.1737], ["Ge", 0.0014, 0.2514, 0.1737], ["Ge", 0.0014, 0.7514, 0.1737], ["Ge", 0.5014, 0.2514, 0.1737], ["Ge", 0.5014, 0.7514, 0.1737], ["Ge", 0.1264, 0.1236, 0.1303], ["Ge", 0.3736, 0.3764, 0.1303], ["Ge", 0.1264, 0.6236, 0.1303], ["Ge", 0.3736, 0.8764, 0.1303], ["Ge", 0.6264, 0.1236, 0.1303], ["Ge", 0.8736, 0.3764, 0.1303], ["Ge", 0.6264, 0.6236, 0.1303], ["Ge", 0.8736, 0.8764, 0.1303], ["Ge", 0.9987, 0.0009, 0.0833], ["Ge", 0.243, 0.2514, 0.0821], ["Ge", 0.0039, 0.4973, 0.0837], ["Ge", 0.2411, 0.7536, 0.0858], ["Ge", 0.4992, 0.0048, 0.0836], ["Ge", 0.7511, 0.2493, 0.0854], ["Ge", 0.4975, 0.5053, 0.0859], ["Ge", 0.7471, 0.7468, 0.0841], ["Ge", 0.3644, 0.1194, 0.0366], ["Ge", 0.3574, 0.6187, 0.0426], ["Ge", 0.8926, 0.1478, 0.0367], ["Ge", 0.8671, 0.6096, 0.0381], ["Si", 0.1212, 0.3777, 0.036], ["Si", 0.1398, 0.8926, 0.0405], ["Si", 0.6243, 0.3776, 0.0462], ["Si", 0.6256, 0.8774, 0.0418], ["Si", 0.2951, 0.0019, 0.9765], ["Si", 0.2693, 0.4781, 0.9941], ["Si", 0.7558, 0.9454, 0.9889], ["Si", 0.7545, 0.46, 0.9968], ["Ge", 0.9945, 0.2733, 0.9826], ["Ge", 0.9806, 0.7772, 0.0116], ["Ge", 0.4849, 0.2771, 0.0008], ["Ge", 0.4703, 0.769, 0.0059], ["Sc", 0.0148, 0.2665, 0.8769], ["O", 0.3182, 0.4154, 0.8014], ["O", 0.38, 0.3888, 0.9816], ["O", 0.8867, 0.9321, 0.6616], ["Si", 0.5909, 0.63, 0.7693], ["Sc", 0.8802, 0.7541, 0.6685], ["O", 0.5317, 0.8948, 0.8903], ["O", 0.3183, 0.1299, 0.7972], ["Sc", 0.4807, 0.3816, 0.5837], ["O", 0.4705, 0.64, 0.7975], ["Sc", 0.7066, 0.6235, 0.6035], ["O", 0.9812, 0.0903, 0.8921], ["Sc", 0.3958, 0.7969, 0.9145], ["O", 0.9742, 0.2061, 0.8139], ["O", 0.3896, 0.0443, 0.5534], ["O", 0.3431, 0.1555, 0.7069], ["O", 0.0562, 0.6708, 0.6503], ["O", 0.6995, 0.9263, 0.7203], ["O", 0.8758, 0.8859, 0.4386], ["O", 0.7797, 0.3083, 0.4831], ["Sc", 0.7696, 0.0771, 0.6943], ["Sc", 0.5371, 0.0939, 0.9195], ["Sc", 0.7718, 0.4459, 0.8349], ["Sc", 0.038, 0.2458, 0.7156], ["Si", 0.8551, 0.4825, 0.6888], ["O", 0.839, 0.5305, 0.6403], ["O", 0.7913, 0.0811, 0.998], ["O", 0.6313, 0.9771, 0.5776], ["O", 0.321, 0.6066, 0.5338], ["O", 0.2486, 0.6716, 0.7111], ["O", 0.7465, 0.4047, 0.7043], ["O", 0.8404, 0.3581, 0.9748], ["O", 0.4337, 0.8792, 0.7254], ["O", 0.7645, 0.9077, 0.869], ["O", 0.6395, 0.4983, 0.7833], ["Sc", 0.4646, 0.9282, 0.5963], ["O", 0.6791, 0.9474, 0.9447], ["O", 0.5372, 0.6592, 0.7234], ["Sc", 0.7118, 0.3255, 0.9185], ["O", 0.1197, 0.568, 0.5633], ["Sc", 0.6371, 0.8818, 0.5228], ["O", 0.7895, 0.0675, 0.8041], ["O", 0.4247, 0.8293, 0.6461], ["O", 0.8733, 0.182, 0.7375], ["O", 0.4543, 0.1162, 0.8637], ["O", 0.3873, 0.3992, 0.8789], ["Sc", 0.3917, 0.9754, 0.8245], ["O", 0.6321, 0.4623, 0.8726], ["O", 0.3047, 0.1681, 0.4804], ["O", 0.0851, 0.0694, 0.7401], ["O", 0.6948, 0.7501, 0.6491], ["Sc", 0.8154, 0.9314, 0.599], ["O", 0.5343, 0.5597, 0.4801], ["O", 0.1002, 0.9779, 0.8287], ["O", 0.2953, 0.6191, 0.6152], ["O", 0.1859, 0.1796, 0.867], ["O", 0.839, 0.5495, 0.5549], ["Sc", 0.3415, 0.2502, 0.8507], ["O", 0.1574, 0.2973, 0.7591], ["O", 0.1392, 0.628, 0.4488], ["O", 0.6609, 0.7271, 0.5542], ["O", 0.8537, 0.3539, 0.88], ["Sc", 0.9412, 0.1724, 0.6105], ["O", 0.6957, 0.726, 0.7767], ["O", 0.4587, 0.821, 0.5422], ["O", 0.2022, 0.6239, 0.8437], ["Si", 0.6686, 0.863, 0.9026], ["O", 0.121, 0.4091, 0.8635], ["Sc", 0.1613, 0.6948, 0.5141], ["Sc", 0.166, 0.8005, 0.8396], ["Sc", 0.1386, 0.1223, 0.7948], ["O", 0.8171, 0.8997, 0.5343], ["O", 0.9955, 0.7911, 0.7194], ["Sc", 0.3423, 0.2785, 0.7577], ["O", 0.2203, 0.5388, 0.9522], ["O", 0.6731, 0.4892, 0.9561], ["O", 0.523, 0.7189, 0.957], ["Sc", 0.9762, 0.5903, 0.6009], ["Sc", 0.4589, 0.1507, 0.511], ["O", 0.4166, 0.6339, 0.8912], ["Sc", 0.6097, 0.1526, 0.8285], ["Sc", 0.578, 0.5912, 0.9171], ["O", 0.5492, 0.2983, 0.6303], ["O", 0.3756, 0.0698, 0.9419], ["O", 0.2864, 0.7942, 0.4701], ["O", 0.0214, 0.1502, 0.6649], ["Sc", 0.6101, 0.1505, 0.6026], ["O", 0.711, 0.7525, 0.4781], ["O", 0.2787, 0.8898, 0.8783], ["O", 0.5685, 0.242, 0.9546], ["Si", 0.8528, 0.1886, 0.7874], ["Sc", 0.3572, 0.9893, 0.6857], ["Sc", 0.8808, 0.3932, 0.5249], ["O", 0.8628, 0.6118, 0.7133], ["O", 0.181, 0.8582, 0.5409], ["Sc", 0.9277, 0.9821, 0.8473], ["Sc", 0.8947, 0.6883, 0.7715], ["Sc", 0.3288, 0.9156, 0.5139], ["O", 0.989, 0.4252, 0.695], ["O", 0.609, 0.1507, 0.4517], ["Sc", 0.049, 0.9622, 0.694], ["O", 0.0463, 0.0212, 0.4792], ["O", 0.9374, 0.3041, 0.5721], ["Sc", 0.7081, 0.9079, 0.7828], ["Sc", 0.4901, 0.224, 0.6819], ["O", 0.4713, 0.3564, 0.7228], ["O", 0.2938, 0.8433, 0.7962], ["O", 0.6359, 0.1781, 0.7131], ["O", 0.8788, 0.7454, 0.5975], ["Sc", 0.1491, 0.0267, 0.8964], ["O", 0.1632, 0.0016, 0.9573], ["O", 0.4993, 0.9764, 0.4815], ["O", 0.7023, 0.7209, 0.902], ["O", 0.7703, 0.1173, 0.6289], ["O", 0.8778, 0.837, 0.8045], ["Sc", 0.8326, 0.7148, 0.5275], ["O", 0.6699, 0.1791, 0.8853], ["O", 0.8695, 0.8579, 0.9815], ["O", 0.3087, 0.4078, 0.578], ["O", 0.358, 0.8641, 0.9759], ["O", 0.5114, 0.2904, 0.8057], ["O", 0.0514, 0.5905, 0.7716], ["O", 0.0061, 0.8169, 0.8746], ["O", 0.7548, 0.2919, 0.7969], ["Sc", 0.6351, 0.3418, 0.7462], ["Sc", 0.3645, 0.7381, 0.7543], ["O", 0.5526, 0.245, 0.5507], ["Sc", 0.2543, 0.7424, 0.6541], ["O", 0.5595, 0.9865, 0.8041], ["Sc", 0.0107, 0.9269, 0.5293], ["Sc", 0.1507, 0.481, 0.8085], ["Sc", 0.4762, 0.4675, 0.8286], ["O", 0.9618, 0.0201, 0.5806], ["Si", 0.2616, 0.5425, 0.5751], ["Sc", 0.0769, 0.6182, 0.7117], ["Sc", 0.2596, 0.5188, 0.8924], ["Sc", 0.8568, 0.7402, 0.8623], ["O", 0.5608, 0.536, 0.5801], ["O", 0.9948, 0.7511, 0.5095], ["O", 0.2024, 0.9171, 0.6674], ["O", 0.86, 0.5953, 0.8266], ["O", 0.4868, 0.0635, 0.6414], ["O", 0.3983, 0.3674, 0.4511], ["Sc", 0.574, 0.8078, 0.691], ["O", 0.9892, 0.4651, 0.483], ["Sc", 0.5016, 0.64, 0.5334]]}, "structure_after_r2scan": {"lattice_angstrom": [[11.229, 0.0, 0.0], [0.0, 11.229, 0.0], [0.0, 0.0, 32.329]], "sites_fractional": [["Ge", 0.9915, 0.9766, 0.4329], ["Ge", 0.2874, 0.2453, 0.438], ["Ge", 0.0291, 0.5224, 0.4377], ["Ge", 0.2357, 0.7385, 0.4266], ["Ge", 0.5343, 0.0261, 0.4284], ["Ge", 0.7347, 0.2504, 0.4365], ["Ge", 0.4868, 0.473, 0.4404], ["Ge", 0.7689, 0.7764, 0.4285], ["Ge", 0.3794, 0.1212, 0.3864], ["Ge", 0.3773, 0.6107, 0.3926], ["Ge", 0.8732, 0.1254, 0.395], ["Ge", 0.8776, 0.6187, 0.3922], ["Si", 0.1378, 0.3736, 0.3974], ["Si", 0.126, 0.8779, 0.3864], ["Si", 0.6282, 0.3824, 0.3918], ["Si", 0.6364, 0.8841, 0.3861], ["Si", 0.2502, 0.9987, 0.3458], ["Si", 0.2495, 0.4944, 0.3486], ["Si", 0.7569, 0.0077, 0.346], ["Si", 0.7502, 0.5003, 0.3481], ["Ge", 0.0047, 0.2531, 0.3516], ["Ge", 0.9986, 0.7493, 0.3469], ["Ge", 0.5066, 0.2563, 0.347], ["Ge", 0.5009, 0.7495, 0.3492], ["Ge", 0.1264, 0.1236, 0.3039], ["Ge", 0.3736, 0.3764, 0.3039], ["Ge", 0.1264, 0.6236, 0.3039], ["Ge", 0.3736, 0.8764, 0.3039], ["Ge", 0.6264, 0.1236, 0.3039], ["Ge", 0.8736, 0.3764, 0.3039], ["Ge", 0.6264, 0.6236, 0.3039], ["Ge", 0.8736, 0.8764, 0.3039], ["Ge", 0.0014, 0.9986, 0.2595], ["Ge", 0.2486, 0.2514, 0.2595], ["Ge", 0.0014, 0.4986, 0.2595], ["Ge", 0.2486, 0.7514, 0.2595], ["Ge", 0.5014, 0.9986, 0.2595], ["Ge", 0.7486, 0.2514, 0.2595], ["Ge", 0.5014, 0.4986, 0.2595], ["Ge", 0.7486, 0.7514, 0.2595], ["Ge", 0.3736, 0.1236, 0.2161], ["Ge", 0.3736, 0.6236, 0.2161], ["Ge", 0.8736, 0.1236, 0.2161], ["Ge", 0.8736, 0.6236, 0.2161], ["Si", 0.1264, 0.3764, 0.2161], ["Si", 0.1264, 0.8764, 0.2161], ["Si", 0.6264, 0.3764, 0.2161], ["Si", 0.6264, 0.8764, 0.2161], ["Si", 0.2486, 0.9986, 0.1737], ["Si", 0.2486, 0.4986, 0.1737], ["Si", 0.7486, 0.9986, 0.1737], ["Si", 0.7486, 0.4986, 0.1737], ["Ge", 0.0014, 0.2514, 0.1737], ["Ge", 0.0014, 0.7514, 0.1737], ["Ge", 0.5014, 0.2514, 0.1737], ["Ge", 0.5014, 0.7514, 0.1737], ["Ge", 0.1264, 0.1236, 0.1303], ["Ge", 0.3736, 0.3764, 0.1303], ["Ge", 0.1264, 0.6236, 0.1303], ["Ge", 0.3736, 0.8764, 0.1303], ["Ge", 0.6264, 0.1236, 0.1303], ["Ge", 0.8736, 0.3764, 0.1303], ["Ge", 0.6264, 0.6236, 0.1303], ["Ge", 0.8736, 0.8764, 0.1303], ["Ge", 0.995, 0.0031, 0.084], ["Ge", 0.2427, 0.2509, 0.0826], ["Ge", 0.0021, 0.499, 0.084], ["Ge", 0.2421, 0.7524, 0.086], ["Ge", 0.4993, 0.0046, 0.0854], ["Ge", 0.7506, 0.2513, 0.0865], ["Ge", 0.4968, 0.5045, 0.087], ["Ge", 0.7468, 0.7475, 0.085], ["Ge", 0.37, 0.1208, 0.0386], ["Ge", 0.3582, 0.6136, 0.0428], ["Ge", 0.8879, 0.151, 0.0382], ["Ge", 0.8662, 0.6132, 0.0383], ["Si", 0.1168, 0.3747, 0.0374], ["Si", 0.141, 0.897, 0.0426], ["Si", 0.6253, 0.3808, 0.0472], ["Si", 0.6224, 0.8768, 0.0438], ["Si", 0.3036, 0.9917, 0.9834], ["Si", 0.2655, 0.4712, 0.9964], ["Si", 0.7495, 0.9516, 0.9913], ["Si", 0.7488, 0.4684, 0.9977], ["Ge", 0.9849, 0.2765, 0.9838], ["Ge", 0.9766, 0.7893, 0.0179], ["Ge", 0.4896, 0.2778, 0.003], ["Ge", 0.4734, 0.7637, 0.0087], ["Sc", 0.014, 0.2685, 0.8795], ["O", 0.3203, 0.4471, 0.7946], ["O", 0.3754, 0.3805, 0.9859], ["O", 0.8723, 0.9453, 0.6626], ["Si", 0.5902, 0.6492, 0.772], ["Sc", 0.8699, 0.7642, 0.668], ["O", 0.5363, 0.9107, 0.8891], ["O", 0.3046, 0.1558, 0.8051], ["Sc", 0.4846, 0.3937, 0.581], ["O", 0.4728, 0.6565, 0.8018], ["Sc", 0.7053, 0.6359, 0.6033], ["O", 0.9637, 0.0998, 0.8931], ["Sc", 0.4, 0.8315, 0.9209], ["O", 0.9685, 0.1984, 0.8145], ["O", 0.403, 0.0655, 0.5514], ["O", 0.344, 0.1657, 0.7104], ["O", 0.0552, 0.6925, 0.6492], ["O", 0.6874, 0.9428, 0.721], ["O", 0.8957, 0.8555, 0.4478], ["O", 0.7787, 0.3103, 0.483], ["Sc", 0.7644, 0.0898, 0.6928], ["Sc", 0.5409, 0.1058, 0.9191], ["Sc", 0.7752, 0.4662, 0.8345], ["Sc", 0.037, 0.2605, 0.7124], ["Si", 0.8581, 0.4973, 0.6867], ["O", 0.8475, 0.5519, 0.6394], ["O", 0.7742, 0.0878, 0.0036], ["O", 0.6273, 0.9819, 0.579], ["O", 0.3246, 0.6212, 0.5392], ["O", 0.2451, 0.6933, 0.7121], ["O", 0.7486, 0.4185, 0.701], ["O", 0.8354, 0.3674, 0.9763], ["O", 0.424, 0.8946, 0.7251], ["O", 0.7654, 0.9268, 0.8674], ["O", 0.6404, 0.5157, 0.7831], ["Sc", 0.4556, 0.938, 0.5934], ["O", 0.6871, 0.9563, 0.9448], ["O", 0.5317, 0.6808, 0.7272], ["Sc", 0.7096, 0.3445, 0.916], ["O", 0.1248, 0.5722, 0.5657], ["Sc", 0.6301, 0.8948, 0.5221], ["O", 0.7736, 0.088, 0.802], ["O", 0.4195, 0.8417, 0.6454], ["O", 0.8751, 0.1926, 0.7365], ["O", 0.4442, 0.1395, 0.8681], ["O", 0.3855, 0.419, 0.8761], ["Sc", 0.3826, 0.9952, 0.8297], ["O", 0.6342, 0.4772, 0.8735], ["O", 0.2995, 0.1426, 0.4802], ["O", 0.0867, 0.0769, 0.7351], ["O", 0.6862, 0.7511, 0.6529], ["Sc", 0.8069, 0.9441, 0.5985], ["O", 0.5294, 0.5424, 0.4858], ["O", 0.1025, 0.9977, 0.8301], ["O", 0.2932, 0.6155, 0.6207], ["O", 0.1807, 0.1815, 0.8896], ["O", 0.8309, 0.5677, 0.556], ["Sc", 0.3038, 0.2659, 0.8592], ["O", 0.153, 0.3038, 0.7588], ["O", 0.1318, 0.6408, 0.4544], ["O", 0.6597, 0.7403, 0.5541], ["O", 0.857, 0.3707, 0.8804], ["Sc", 0.931, 0.1864, 0.609], ["O", 0.6958, 0.7443, 0.7801], ["O", 0.4559, 0.8363, 0.5406], ["O", 0.1904, 0.6341, 0.8476], ["Si", 0.6726, 0.8787, 0.9013], ["O", 0.1406, 0.3874, 0.8561], ["Sc", 0.1714, 0.7098, 0.5187], ["Sc", 0.167, 0.8156, 0.841], ["Sc", 0.133, 0.1305, 0.7887], ["O", 0.8142, 0.9099, 0.5336], ["O", 0.9886, 0.8063, 0.7195], ["Sc", 0.3446, 0.2936, 0.7591], ["O", 0.2161, 0.5268, 0.9539], ["O", 0.6683, 0.505, 0.9576], ["O", 0.5362, 0.7432, 0.9589], ["Sc", 0.9771, 0.6248, 0.5957], ["Sc", 0.4687, 0.172, 0.5052], ["O", 0.4089, 0.6586, 0.9], ["Sc", 0.5975, 0.1701, 0.8284], ["Sc", 0.5789, 0.6119, 0.9169], ["O", 0.5431, 0.3071, 0.6286], ["O", 0.4112, 0.0216, 0.9503], ["O", 0.2848, 0.8038, 0.473], ["O", 0.0113, 0.1617, 0.6632], ["Sc", 0.5995, 0.1584, 0.6003], ["O", 0.6975, 0.7593, 0.4772], ["O", 0.2758, 0.9029, 0.8815], ["O", 0.5659, 0.2509, 0.9551], ["Si", 0.8483, 0.2036, 0.7856], ["Sc", 0.3503, 0.0033, 0.6843], ["Sc", 0.8664, 0.4078, 0.5253], ["O", 0.8641, 0.6229, 0.7137], ["O", 0.1895, 0.88, 0.5431], ["Sc", 0.9229, 0.0093, 0.8425], ["Sc", 0.8966, 0.708, 0.7705], ["Sc", 0.3212, 0.9503, 0.5099], ["O", 0.9906, 0.4386, 0.6948], ["O", 0.6092, 0.1549, 0.4521], ["Sc", 0.0419, 0.9738, 0.6892], ["O", 0.0504, 0.0153, 0.4808], ["O", 0.9227, 0.3179, 0.5714], ["Sc", 0.6957, 0.9267, 0.7828], ["Sc", 0.4862, 0.2362, 0.6814], ["O", 0.4701, 0.3702, 0.7215], ["O", 0.2954, 0.859, 0.7995], ["O", 0.6344, 0.1947, 0.7128], ["O", 0.8631, 0.7673, 0.6016], ["Sc", 0.1243, 0.0178, 0.9019], ["O", 0.1779, 0.0081, 0.9608], ["O", 0.5015, 0.9843, 0.4808], ["O", 0.7069, 0.7368, 0.9008], ["O", 0.7611, 0.1303, 0.6279], ["O", 0.883, 0.8566, 0.805], ["Sc", 0.8253, 0.7277, 0.5243], ["O", 0.6678, 0.1971, 0.8842], ["O", 0.8702, 0.8719, 0.9878], ["O", 0.3117, 0.4124, 0.5782], ["O", 0.3395, 0.8445, 0.9863], ["O", 0.5147, 0.3057, 0.8005], ["O", 0.0531, 0.6094, 0.7713], ["O", 0.012, 0.8438, 0.8784], ["O", 0.7646, 0.3174, 0.7948], ["Sc", 0.6356, 0.3596, 0.7435], ["Sc", 0.3631, 0.7545, 0.7553], ["O", 0.5584, 0.2577, 0.5482], ["Sc", 0.2524, 0.754, 0.6535], ["O", 0.5474, 0.0053, 0.806], ["Sc", 0.0118, 0.9346, 0.5337], ["Sc", 0.1539, 0.4964, 0.8071], ["Sc", 0.4758, 0.4734, 0.8244], ["O", 0.958, 0.0311, 0.5824], ["Si", 0.2641, 0.5472, 0.5784], ["Sc", 0.0744, 0.6368, 0.7105], ["Sc", 0.2694, 0.5424, 0.8945], ["Sc", 0.8644, 0.7638, 0.8615], ["O", 0.5575, 0.5519, 0.5814], ["O", 0.0004, 0.7499, 0.5309], ["O", 0.1974, 0.9299, 0.6647], ["O", 0.8658, 0.6149, 0.8278], ["O", 0.4795, 0.0747, 0.6418], ["O", 0.4062, 0.3399, 0.4594], ["Sc", 0.5647, 0.8227, 0.6901], ["O", 0.9757, 0.4848, 0.4857], ["Sc", 0.5028, 0.6541, 0.5332]]}, "definitions": "The barrier for holes is the channel's valence edge less the insulator's, and that for electrons is the insulator's conduction edge less the channel's. By our own rule, the glass's valence edge passes over one filled level for every 20 anions, which in oxides usually puts it 0.2 to 0.7 eV under the highest, and with nitrogen can put it further. Its conduction edge passes over up to as many empty levels that are spread over fewer than ten atoms.", "run_times": ["r²SCAN and HSE06 on the channel's crystal in our DFT code (8 atoms): 227 s on 16 vCPUs (AMD EPYC).", "melt, quench and vibrations of the glass with PET-MAD, 6 runs (107 atoms): 1,843 to 2,151 s each on 4 vCPUs (AMD EPYC).", "r²SCAN relaxation of the glass in our DFT code, 6 runs (107 atoms): 164 to 900 s each on 16 vCPUs (AMD EPYC, Intel Xeon).", "levels of the glass in our DFT code, once with HSE06 and twice with dielectric-dependent PBE0, 6 runs (107 atoms): 231 to 603 s each on 16 vCPUs (AMD EPYC, Intel Xeon).", "melt and quench of the insulator on the channel with PET-MAD, 10 runs (234 atoms): 525 to 1,523 s each on 16 vCPUs (AMD EPYC, Intel Xeon).", "r²SCAN relaxation of the stack in our DFT code, 10 runs (234 atoms): 217 to 832 s each on 16 vCPUs (AMD EPYC, Intel Xeon)."]}